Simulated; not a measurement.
{"step": "a step that breaks C153–H281 and forms C153–C169 and O241–H281, which the search gave in place of C–H–C → C–C + H on a nearby anion, in a cell of charge +1", "site": "one of the stack's own C–C bonds", "place": "1.1 Å into the 4H-SiC from interface 1, the Si face, (0001), of 4H-SiC under SiO₂", "stack": "SiO₂ on the polar faces of 4H-SiC (model 4)", "model": "The clean cell has 280 atoms and is 11.1 × 11.1 Å in the plane. It repeats 15 Å of 4H-SiC and 11 Å of amorphous SiO₂, with no vacuum. In the plane the 4H-SiC has r²SCAN's lattice constant (a = 3.078 Å). The film is one small, fully bonded network of about 2.3 g/cm³, which stands in for the glass. Interface 1 has 11 Si–O bonds to the film, with one C adatom on a hollow between three Si (the H3 site) and one C atom on a Si site of the top plane. Interface 2 has six C–Si and three C–O bonds to the film. The cell is one of 48 networks that were annealed by switching bonds under a model of springs, with eight H atoms on chosen sorts of site. The learned potential PET-MAD relaxed the lowest, and r²SCAN chose among eight for a low energy, a clean gap, a small field in the channel and a usual density. The cell was aged until 47 anneals and pushes with PET-MAD proposed nothing that r²SCAN put 0.01 eV lower. r²SCAN then relaxed its atoms and its period. A real interface has many local structures, and this is only one.", "method": "Plane-wave PAW DFT in our DFT code, with waves that fade out about a cutoff of 510 eV and end at 561, the one k-point (¼, ¼, ¼) and 0.01 eV of Gaussian smearing. A model of springs sketched routes for this step, with its possible partners and the sides from which they meet. PET-MAD and another learned potential followed those, and proposed 4 routes. The meta-GGA r²SCAN took a single point at each one's top, and relaxed the ends of each, with all atoms free in a fixed lattice. It ran a climbing-image nudged elastic band of five inner images on 2 of them, and the one with about the lowest top is given, with a preference for the named bonds and for low ends. The screened hybrid HSE06 then relaxed that route's ends and band again. The values in the double range-separated hybrid HISS are single points on HSE06's structures. A charge's periodic images are removed by this study's own solution of Komsa and Pasquarello's model for layered dielectrics. A band edge is the bulk's in the same functional, lined up by the potential in its layer. Every functional's start, top and end were solved with a search for lower electronic states. This is one step at one site of one model, and another mechanism can be lower. The energies have no vibrations, tunnelling or temperature.", "known_errors": "Against 10 measured activation energies of H₂'s reaction with dangling bonds and of the H's loss, with zero-point terms, HSE06 was 0.35 eV off on average (16% of their size). That missed our marks, but beat predicting no change between like cases. The others' mean misses were: HISS 0.36 eV (17%), r²SCAN 0.39 eV (18%). At the Si and Ge of a channel, its barriers counted from H₂ in the gas were on average 0.33 eV too low (21%), and its energies to free an H atom 0.48 eV too high (18%). Some of the measured barriers count from H₂ dissolved in the oxide, which could move that first error by 0.1 eV (6%) either way. Those are all in Si, SiGe, SiC or SiO₂, and no other material's, passivant's or step's energy was checked. In 162 cases drawn at random, a wider search from another seed found a top over 0.1 eV lower in r²SCAN for 11, by up to 1.05 eV (65% of its barrier). In 124 cases, VASP's r²SCAN barrier on the same structures differed by 0.01 eV on average (0.9%).", "notes": ["The path was begun for the named step, so a more direct one between these ends can be much lower.", "In HSE06 and r²SCAN the step between the relaxed ends differs from its name, as C169–H281 is parted at both ends.", "In HSE06 and r²SCAN H281 starts on C153 alone, and not midway in a bond.", "In r²SCAN another route's end, with the products placed otherwise, lies 0.28 eV under this one's, so the barrier from there is that much higher."], "conventions": "The reaction energy is the end's less the start's. Each is this route's own local minimum, with the reactants or the products side by side, and their lowest form can lie well under it. Atoms keep their numbers in the clean stack, but for added ones and the site's own H, which follow those, and z runs across the layers. Each near atom is given in one periodic image, so a bond may cross the cell's edge. An IAO charge is an atom's charge in our DFT code's intrinsic atomic orbitals. This thin cell's gap is wider than the bulk's, so it can hold a carrier on atoms that it would leave in a thick layer.", "bonds_in_HSE06": {"broken": ["C153–H281"], "formed": ["C153–C169", "O241–H281"]}, "barrier_eV": {"HSE06": 1.25, "HISS": 1.41, "r²SCAN": 1.41}, "reverse_barrier_eV": {"HSE06": 1.12, "HISS": 1.2, "r²SCAN": 1.05}, "reaction_energy_eV": {"HSE06": 0.13, "HISS": 0.2, "r²SCAN": 0.36}, "agreement_of_the_functionals": {"spread_of_the_barrier": "0.16 eV, or 13% of HSE06's barrier", "all_give_the_reaction_energy_one_sign": true}, "paths": {"HSE06": {"distance_along_it_angstrom": [0.0, 0.66, 1.35, 1.96, 2.6, 3.26, 3.94], "uncorrected_energy_eV": [0.0, 0.33, 0.91, 0.75, 1.24, 0.33, 0.1], "lengths_angstrom": {"C153–C169": [2.74, 2.5, 1.8, 1.64, 1.66, 1.66, 1.64], "C153–H281": [1.09, 1.1, 1.1, 1.12, 1.41, 2.12, 2.48], "C169–H281": [1.7, 1.79, 1.85, 2.1, 2.21, 2.57, 3.01], "O241–H281": [2.84, 2.36, 1.94, 1.92, 1.27, 0.98, 1.01]}}, "r²SCAN": {"distance_along_it_angstrom": [0.0, 0.57, 1.27, 1.8, 2.4, 3.1, 3.74], "uncorrected_energy_eV": [0.0, 0.22, 1.02, 0.89, 1.4, 0.52, 0.34], "lengths_angstrom": {"C153–C169": [2.73, 2.58, 1.93, 1.66, 1.68, 1.67, 1.66], "C153–H281": [1.1, 1.1, 1.1, 1.11, 1.42, 2.17, 2.49], "C169–H281": [1.67, 1.78, 1.88, 2.09, 2.23, 2.61, 3.01], "O241–H281": [2.85, 2.45, 1.99, 1.9, 1.27, 0.98, 1.01]}}}, "hydrogen's_vibrations_in_r²SCAN": {"moving_atoms_with_all_others_held": ["H281"], "harmonic_modes_per_cm": {"start": [766, 801, 2809], "top": ["1348i", 943, 1647], "end": [729, 1435, 2752]}, "zero_point_energy_to_add_eV": {"barrier": {"H": -0.111, "D": -0.078}, "reverse_barrier": {"H": -0.144, "D": -0.102}, "reaction_energy": {"H": 0.033, "D": 0.024}}}, "rates": {"about": "Estimates as (kT/h) exp(−barrier/kT), with any zero-point term above, and with no entropy or tunnelling. They are for atoms that already lie as at that end, so the supply of a reactant isn't in them. A barrier under 0.15 eV has none, nor has a path with no top between its ends, or an end that is held or that lies over a dip. The isotope ratio is from the harmonic partition functions of the modes above. An error of 0.1 eV is a factor of 18 at 125 °C, and of 6 at 400 °C.", "forward at 125 °C": {"log10_per_second": {"HSE06": -1.5, "HISS": -3.5, "r²SCAN": -3.5}, "spread_in_decades": 2.0, "rate_over_that_with_D_for_every_moving_H": 2.8}, "forward at 400 °C": {"log10_per_second": {"HSE06": 4.6, "HISS": 3.4, "r²SCAN": 3.4}, "spread_in_decades": 1.2, "rate_over_that_with_D_for_every_moving_H": 2.0}, "reverse at 125 °C": {"log10_per_second": {"HSE06": 0.6, "HISS": -0.4, "r²SCAN": 1.5}, "spread_in_decades": 1.9, "rate_over_that_with_D_for_every_moving_H": 3.6}, "reverse at 400 °C": {"log10_per_second": {"HSE06": 5.8, "HISS": 5.2, "r²SCAN": 6.4}, "spread_in_decades": 1.2, "rate_over_that_with_D_for_every_moving_H": 2.2}}, "electrons_in_HSE06": {"gap of 4H-SiC, eV": 3.13, "start": {"iao_charges": {"H281": 0.18, "C153": -1.01, "C169": 0.01, "O241": -0.91}, "localised orbitals over the valence edge of 4H-SiC": [{"eV": 1.59, "spin": "both", "filling": 0.0, "largest_shares": {"C169": 0.32, "C155": 0.08, "C152": 0.07, "H183": 0.05}}]}, "top": {"iao_charges": {"H281": 0.36, "C153": -0.83, "C169": -0.09, "O241": -0.83}}, "end": {"iao_charges": {"H281": 0.4, "C153": -0.8, "C169": -0.09, "O241": -0.75}}}, "ends_in_HSE06": {"start": [{"atom": "H281", "bonds_angstrom": {"C153": 1.091}}, {"atom": "C153", "bonds_angstrom": {"H281": 1.091, "Si170": 1.833, "Si167": 1.849, "Si138": 1.881}, "bond_angles_degrees": [102.3, 102.4, 111.2, 111.3, 113.8, 114.8]}, {"atom": "C169", "bonds_angstrom": {"H183": 1.096, "C155": 1.464, "C152": 1.47}, "bond_angles_degrees": [113.9, 114.0, 130.9]}, {"atom": "O241", "bonds_angstrom": {"Si205": 1.617, "Si170": 1.629}, "bond_angles_degrees": [174.4]}], "end": [{"atom": "H281", "bonds_angstrom": {"O241": 1.008}}, {"atom": "C153", "bonds_angstrom": {"C169": 1.643, "Si170": 1.875, "Si138": 1.914, "Si167": 1.928}, "bond_angles_degrees": [102.1, 104.5, 105.4, 112.0, 115.4, 116.0]}, {"atom": "C169", "bonds_angstrom": {"H183": 1.092, "C152": 1.63, "C155": 1.637, "C153": 1.643}, "bond_angles_degrees": [105.2, 105.5, 105.5, 112.5, 113.4, 113.7]}, {"atom": "O241", "bonds_angstrom": {"H281": 1.008, "Si205": 1.736, "Si170": 1.859}, "bond_angles_degrees": [102.7, 105.5, 151.6]}]}, "near_atoms_in_HSE06_angstrom": {"start": {"H281": [0.46, -0.83, -0.98], "O241": [0.21, 1.4, 0.76], "C153": [-0.25, -0.17, -1.47], "Si170": [0.26, 1.48, -0.87], "H183": [1.52, -1.85, 0.24], "Si167": [-1.87, -0.75, -0.77], "C169": [1.69, -2.0, -0.84], "O225": [-1.78, -1.03, 0.86], "Si205": [0.3, 1.38, 2.37], "C156": [-0.94, 2.68, -1.57], "C158": [1.99, 1.87, -1.48], "O249": [0.64, -0.03, 3.08], "O233": [3.02, 0.74, 0.8], "C155": [2.79, -1.22, -1.38], "C163": [-3.13, 0.55, -1.25], "Si138": [-0.12, -0.28, -3.34], "Si173": [3.21, 0.63, -0.82], "C152": [0.95, -3.14, -1.4], "O268": [-1.16, 1.95, 2.8], "O255": [1.7, 2.15, 2.73], "Si166": [-0.88, -3.66, -0.84], "C124": [1.19, -1.52, -3.94], "Si140": [2.89, -1.09, -3.33], "Si137": [0.82, -3.25, -3.34], "Si172": [4.29, -2.36, -0.71], "Si177": [2.13, -4.58, -0.75]}, "top, those over 0.1 Å from the start": {"H281": [0.0, 0.0, 0.0], "O241": [0.19, 1.04, 0.7], "C153": [0.06, -0.46, -1.33], "Si170": [0.39, 1.44, -0.98], "H183": [1.25, -1.6, 0.14], "Si167": [-1.81, -0.87, -0.79], "C169": [1.23, -1.58, -0.95], "C155": [2.73, -1.11, -1.38], "C163": [-3.04, 0.5, -1.24], "C152": [0.82, -3.09, -1.39], "O268": [-1.19, 1.89, 2.69], "O255": [1.63, 2.14, 2.62], "Si172": [4.15, -2.26, -0.73], "Si177": [2.04, -4.45, -0.77]}, "end, those over 0.1 Å from the start": {"H281": [-0.46, 0.12, 0.89], "O241": [0.11, 0.95, 0.85], "C153": [0.05, -0.48, -1.46], "Si170": [0.34, 1.3, -0.96], "H183": [1.17, -1.55, 0.11], "Si167": [-1.75, -0.86, -0.87], "C169": [1.19, -1.56, -0.99], "O225": [-1.6, -1.07, 0.81], "Si205": [0.28, 1.38, 2.52], "C156": [-0.89, 2.56, -1.53], "O249": [0.6, 0.04, 3.31], "C155": [2.71, -1.12, -1.39], "C163": [-3.04, 0.48, -1.25], "C152": [0.81, -3.09, -1.41], "O255": [1.66, 2.2, 2.63], "Si172": [4.14, -2.26, -0.74], "Si177": [2.03, -4.46, -0.78]}}, "other_routes_in_r²SCAN": ["Its top lies 0.00 eV over the given one's, and in it C169–H281 doesn't change as named and C153–C169 doesn't change as named."], "run_times": ["r²SCAN relaxation in our DFT code (280 atoms): 35 s on 16 vCPUs (AMD EPYC).", "r²SCAN single point with a search for lower states in our DFT code, 4 runs (280 to 281 atoms): 122 to 344 s each on 16 vCPUs (AMD EPYC, Intel Xeon).", "sketches of the reaction's routes from a model of springs: 4 s on 2 vCPUs (AMD EPYC).", "searches for saddles and their ends with a learned potential, and not DFT (281 atoms): 11 s on one shared H100.", "r²SCAN single point in our DFT code, 4 runs (281 atoms): 28 to 51 s each on 16 vCPUs (AMD EPYC).", "r²SCAN relaxation of a reaction's end in our DFT code, 8 runs (281 atoms): 60 to 168 s each on 16 vCPUs (AMD EPYC, Intel Xeon).", "search of the reaction's routes with the learned potential PET-MAD (281 atoms): 1,149 s on 16 vCPUs (AMD EPYC).", "r²SCAN elastic band in our DFT code, 2 runs (281 atoms): 530 to 604 s each on 16 vCPUs (AMD EPYC, Intel Xeon).", "HSE06 relaxation in our DFT code (280 atoms): 266 s on 16 vCPUs (AMD EPYC).", "HSE06 single point with a search for lower states in our DFT code (280 atoms): 32 s on one H200.", "HSE06 relaxation of a reaction's end in our DFT code, 2 runs (281 atoms): 199 to 374 s each on 16 vCPUs (AMD EPYC, Intel Xeon).", "HSE06 elastic band in our DFT code (281 atoms): 4,578 s on 32 vCPUs (Intel Xeon).", "HSE06 single point with a search for lower states in our DFT code, 3 runs (281 atoms): 30 s each on one H100.", "HISS single point with a search for lower states in our DFT code, 3 runs (281 atoms): 44 s each on one H100.", "HISS single point with a search for lower states in our DFT code (280 atoms): 51 s on one H200.", "r²SCAN displacements of hydrogen in our DFT code, 3 runs (281 atoms): 160 to 357 s each on 16 vCPUs (AMD EPYC, Intel Xeon)."]}